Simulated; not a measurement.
{"formula": "Cu8SiSe6", "space_group": "Pmn2_1", "property": "relaxed structure and formation energy", "method": {"name": "r²SCAN", "program": "dft", "known_error": "On compounds other than oxides and halides in our tests, it missed measured formation enthalpies by 0.06 eV per atom and volumes by 1.6% on average. Its competing phases and elements may have used one too. Put on one zero, their energies agreed within 0.13 meV per atom in nine of ten, but about one magnetic run in fifty ended in another state."}, "notes": ["The hull is built from a list of measured and predicted phases of these elements, in the same method. Most of those were relaxed by a learned potential and then loosely by DFT, which in a few left the potential's cell as it was.", "In our tests the cohesive energies of 22 transition metals missed by 0.4 eV per atom on average, and a compound carries its elements' errors in proportion.", "A label such as Cu1 counts that element's sites, in the structure's order.", "The formation energy is relative to fcc Cu, diamond Si and trigonal Se.", "Our list of phases has no other structure of this formula, so none was compared.", "r²SCAN puts Cu's and Ag's filled d levels too high, so such a compound's gap is typically 0.6 to 1.1 eV too narrow, and can close."], "caution": "Some of these results are doubtful; see the notes after them.", "structure": {"cell": {"a": 7.23, "b": 7.201, "c": 10.213}, "sites": [["Cu", "2a", 0, 0.0866, 0], ["Cu", "2a", 0, 0.2516, 0.442], ["Cu", "4b", 0.2176, 0.601, 0.8134], ["Cu", "4b", 0.1886, 0.6492, 0.1274], ["Cu", "4b", 0.1868, 0.0032, 0.2069], ["Si", "2a", 0, 0.7547, 0.4762], ["Se", "2a", 0, 0.2838, 0.207], ["Se", "2a", 0, 0.5035, 0.6096], ["Se", "2a", 0, 0.7589, 0.9555], ["Se", "2a", 0, 1.0077, 0.6029], ["Se", "4b", 0.2396, 0.2519, 0.8557]], "relaxed_in": "r²SCAN", "before_relaxation": {"source": "a measured one from the Crystallography Open Database", "space_group": "Pmn2_1", "cell": {"a": 7.284, "b": 7.218, "c": 10.228}, "sites": [["Cu", "2a", 0, 0.13, 0], ["Cu", "2a", 0, 0.25, 0.441], ["Cu", "4b", 0.189, 0.614, 0.801], ["Cu", "4b", 0.19, 0.621, 0.111], ["Cu", "4b", 0.218, 0.039, 0.211], ["Si", "2a", 0, 0.75, 0.461], ["Se", "2a", 0, 0.283, 0.221], ["Se", "2a", 0, 0.51, 0.591], ["Se", "2a", 0, 0.777, 0.961], ["Se", "2a", 0, 0.99, 0.591], ["Se", "4b", 0.244, 0.248, 0.839]]}}, "values": {"formation_energy_eV_per_atom": -0.182, "energy_above_hull_meV_per_atom": 74, "cohesive_energy_eV_per_atom": 3.58, "band_gap_eV": 0.59, "gap_is_direct": true, "least_direct_gap_eV": 0.59, "density_g_per_cm3": 6.31, "volume_Å3_per_atom": 17.73, "magnetic_order": "none", "dimensions_of_bonding": 3, "is_polar": true, "nearest_neighbours_Å": {"Si–Se": 2.23, "Cu–Se": 2.36}, "neighbours": {"Cu1": "4 Se (1 at 2.40, 1 at 2.55 and 2 at 2.57 Å) and 2 Cu at 2.58 Å [CuSe₄, with angles of 85, 103, 110 and 135°]", "Cu2": "3 Se (2 at 2.41 and 1 at 2.49 Å) and 4 Cu (2 at 2.65 and 2 at 3.03 Å)", "Cu3": "4 Se at 2.42 to 2.70 Å and 5 Cu (2 at 2.65 to 2.70 and 3 at 3.13 to 3.23 Å)", "Cu4": "4 Se (3 at 2.36 to 2.51 and 1 at 3.07 Å) and 4 Cu at 2.68 to 3.03 Å [1 more Se at 3.35 Å]", "Cu5": "3 Se (1 at 2.43, 1 at 2.44 and 1 at 2.50 Å) and 4 Cu (3 at 2.58 to 2.70 and 1 at 3.13 Å)", "Si": "4 Se (1 at 2.23, 2 at 2.25 and 1 at 2.26 Å) [SiSe₄ tetrahedron]", "Se1": "8 Cu (6 at 2.41 to 2.55 and 2 at 3.07 Å)", "Se2": "1 Si at 2.26 Å and 5 Cu (1 at 2.49, 2 at 2.51 and 2 at 2.70 Å)", "Se3": "5 Cu (2 at 2.36, 1 at 2.40 and 2 at 2.42 Å)", "Se4": "1 Si at 2.23 Å and 3 Cu (1 at 2.41 and 2 at 2.50 Å)", "Se5": "1 Si at 2.25 Å and 4 Cu at 2.44 to 2.57 Å"}, "shortest_distances_of_other_pairs_Å": {"Cu–Si": 3.55}, "lowest_mixture_of_other_formulas": [{"formula": "Cu3SiSe4", "space_group": "I-42m", "share_of_atoms": 0.533, "formation_energy_eV_per_atom": -0.36, "structure_is_from": "OQMD"}, {"formula": "Cu3Se2", "space_group": "P-42_1m", "share_of_atoms": 0.333, "formation_energy_eV_per_atom": -0.191, "structure_is_from": "the Materials Project"}, {"formula": "Cu", "share_of_atoms": 0.133}], "energy_above_that_mixture_meV_per_atom": 74}, "measured": ["Measured at an unlisted temperature: a = 7.284 Å, b = 7.218 Å and c = 10.228 Å (Ishii, Solid State Ionics 121, 11, 1999; COD 1521219). The relaxed volume is 1.1% smaller. In the measured cell, the relaxed fractional coordinates put the farthest atom 0.36 Å from its measured place. One Cu atom's 2 nearest Cu in the measured crystal lie at a mean of 2.76 Å, and in the relaxed one the same atoms lie at a mean of 2.58 Å. One Cu atom's 3 nearest Se in the measured crystal lie at a mean of 2.37 Å, and in the relaxed one the same atoms lie at a mean of 2.44 Å. Either the calculation or the measurement may be at fault, since published coordinates are often much less sure than the cell.", "Measured on Cu8SiSe6 (phase matching PDF 00-039-1200, Pmn21): band gap 1.33 eV (film, photoluminescence).", "Measured on Cu8SiSe6 (cubic, F-43m): density 6.37 g/cm³ (X-ray density).", "Measured on Cu8SiSe6 (phase not stated): density 6.27 g/cm³ (theoretical density from X-ray cell).", "Measured: volume 17.93 Å³/atom (diffraction)."], "notes_on_the_results": {"notes": ["DFT reaches this structure both by itself and after a learned potential has taken the relaxation's first steps. No distortion of lower symmetry was looked for, except any that an order of spins or orbitals brings, so the crystal may be unstable against one.", "With a gap as narrow as this crystal's, r²SCAN can put the wrong valley lowest, as it does in Ge.", "Through its 3 to 4 Se, each Cu shares a face with 0 to 1 Cu, an edge with 0 to 1 Cu, and corners with 12 to 17 Cu (Cu–Se–Cu 62 to 163°) and 2 Si. Through its 4 Se, Si shares corners with 16 Cu.", "No moments survive from a start with parallel spins.", "The band gap is direct, at Γ."]}, "run_times": {"relaxation_and_ground_state": ["The learned potential PET-MAD, first guess at the structure, which DFT may not use (30 atoms): 18 s on 4 vCPUs (AMD EPYC).", "r²SCAN single point (30 atoms, 24 k-points, spin-polarised): 1.8 min on 4 vCPUs (AMD EPYC).", "r²SCAN single point, 4 runs (30 atoms): from 33 s (24 k-points, spin-polarised) to 51 s (128 k-points) on 16 vCPUs (AMD EPYC), summing to 2.8 min.", "r²SCAN relaxation, 2 runs (30 atoms): 38 s (24 k-points, 6 steps) and 60 s (36 k-points, 7 steps) on 16 vCPUs (AMD EPYC).", "r²SCAN single point with band energies, 3 runs (30 atoms, 54 k-points): from 41 s (bands at 18 k-points) to 87 s (bands at 74 k-points) on 16 vCPUs (AMD EPYC), summing to 2.8 min.", "Together these used 2.1 vCPU-hours."]}}